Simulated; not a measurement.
{"property": "binding of a point defect to a dislocation", "host": "GaN", "host_structure": "wurtzite", "dislocation": "threading mixed (a+c) dislocation", "burgers_vector": "1/3⟨11-23⟩, 6.08 Å long", "line": "[0001]", "glide_plane": "{1-100}", "form": "a bonding from a further search, split or spread over 8 Å", "defect": "Cu in place of Ga", "series": ["Substitutes for Ga, and its vacancy, at the threading mixed (a+c) dislocation in GaN, by defect", "Cu in place of Ga at the dislocations of GaN, by dislocation"], "definition": "The defect's energy in the perfect crystal less that at its best place found at the core, each over the same cell without it, so that a positive value means attraction. The defect is defined by the atoms added and removed, and may take any shape. The main value has the Fermi level at the middle of each method's own gap, and on each side the charge that HSE06 makes stable there, among those found. The cores' own bands keep their filling.", "cell": "A periodic cell of 672 atoms, 10.4 Å long along the line, has two straight dislocations of opposite sign. Each lies 17 Å from the nearest other, and the cell was strained to cancel its mean stress, except along the line. One dislocation takes the defect.", "method": "Plane-wave PAW DFT in our DFT code, at 0 K, with no vibrations or spin–orbit coupling. Every run has a cutoff of 330 eV (the middle of its fade, and below the program's default for many elements) and Gaussian smearing of 0.01 eV. r²SCAN relaxed the structures, at its own lattice. The values in HSE06 and a dielectric-dependent r²SCAN hybrid (18.4% exact exchange, which is 1/ε∞ in r²SCAN) are single points on those. Each supercell's energy follows our DFT code's search for lower electronic states, magnetic ones included. The reference is a perfect supercell of 672 atoms with the same length along the line. Forces are under 0.02 eV/Å, at the k-point (¼, ¼, ¼). Charged cells have Kumagai and Oba's correction, with r²SCAN's static permittivity (a mean of 9.9), and the two cells are aligned by the potential at the atoms farthest from the cores. A charge counts only where our own test finds its carriers bound to the defect, and not spread through the cell or along a core. A carrier that only a hybrid's own relaxation would trap is missed.", "search": "At the core the learned potential PET-MAD made 64 relaxations, from unlike sites and from random leaps. At each charge of the main search another learned potential relaxed 44 starts. DFT relaxed 20 structures: the lowest of those and some sites picked for their strain or bonding, and at other charges its own lowest and some with a bond opened. The perfect crystal was searched likewise, with 7 in DFT.", "known_errors": "This kind of calculation missed its small check against measurements. In Si, r²SCAN binds neutral O 44% and neutral B 90% more strongly than measured, and neutral Au 53% more weakly, though measurements average over sites. A weaker check of sites, mostly against images of nitride alloys, passed with 9 of 10: in eight cases in GaN, AlN and diamond (four from one experiment) r²SCAN puts the solute on the observed side of the core, as its size alone would, and in GaN it picks the dislocation that gathers more Al, but not the one that gathers more Mg. Binding energies in other hosts, and the charge levels, are unchecked. In 15 repeats, a cell with 1.8 times the atoms changed r²SCAN's binding by 0.025 eV (3%) on average, and by up to 0.08 eV (20%) for a charged dopant in GaAs. In 5, a longer line changed it by 0.016 eV (1%) on average. In 29 random cases, two searches from different seeds, one twice as wide and neither with exchanges of atoms, gave main values within 0.05 eV in 25. For a vacancy and an interstitial in SiC they differed by 0.6 and 0.7 eV (19 and 66%). In 6 cases the energy at some charge differed by over 0.1 eV, so the other charges and the levels are less sure. On 67 bindings in 14 semiconductors, r²SCAN in VASP differed by 0.024 eV (2%) on average, and at most by 0.18 eV (43%), for Cu in InP. That leaves out five in which VASP ended in another spin state, and those in which it gave no value. In 58 tests of r²SCAN, PBEsol and RPBE on small cells, these settings gave forces within 0.5% of those at 600 eV with the default cores.", "charge": {"at_the_core": -1, "in_the_perfect_crystal": -1}, "binding_energy_eV": {"r²SCAN": 2.14, "HSE06": 1.96, "dielectric-dependent r²SCAN hybrid": 1.95}, "by_charge": {"+2": {"r²SCAN at the core": "3 N at 1.81–1.90 Å, 0.0 μB, but not stable while the clean core is neutral, so the core itself may hold these carriers", "r²SCAN in the perfect crystal": "leaves holes in a band"}, "+1": {"r²SCAN at the core": "3 N at 1.86–1.90 Å, 1.0 μB, but not stable while the clean core is neutral, so the core itself may hold these carriers", "r²SCAN in the perfect crystal": "4 N at 1.95–1.96 Å, 3.0 μB"}, "0": {"r²SCAN at the core": "3 N at 1.82–1.89 Å, 0.0 μB", "r²SCAN in the perfect crystal": "4 N at 1.96–1.99 Å, 2.0 μB", "binding_eV": {"r²SCAN": 2.33, "HSE06": 2.35}}, "−1": {"r²SCAN at the core": "3 N at 1.89–1.91 Å, 1.0 μB", "r²SCAN in the perfect crystal": "4 N at 1.96–2.04 Å, 1.0 μB", "binding_eV": {"r²SCAN": 2.14, "HSE06": 1.96}}, "−2": {"r²SCAN at the core": "3 N at 1.91–2.06 Å, 0.0 μB", "r²SCAN in the perfect crystal": "4 N at 2.03–2.09 Å, 0.0 μB", "binding_eV": {"r²SCAN": 2.18, "HSE06": 2.16}}}, "charge_levels": {"about": "Transitions between the charges that count, in eV above the perfect crystal's valence edge, so with no shallow, hydrogen-like ones. HSE06 has only the charges that r²SCAN makes stable, or nearly so, in or near its gap, at the core or in the crystal. The core's are given only within the window in which the clean core stays neutral, as judged by the clean array's bands and by opening or forming a bond to trap two carriers, with like trials of one.", "r²SCAN": {"crystal's_gap": 2.37, "in_the_perfect_crystal": {"+1/0": 0.19, "0/−1": 0.92, "−1/−2": 2.29}, "at_the_core": {"0/−1": 1.11}}, "HSE06": {"crystal's_gap": 3.21, "in_the_perfect_crystal": {"+1/0": 0.3, "0/−1": 0.99, "−1/−2": 2.94}, "at_the_core": {"0/−1": 1.38, "−1/−2": 2.75}}}, "by_place": {"about": "r²SCAN's binding at each unlike place that it relaxed, with the charge 0 there and in the perfect crystal.", "columns": ["x from the core's middle (Å)", "y", "the clean site's volume (% over the crystal's)", "nearest atoms", "binding (eV)"], "rows": [[0.4, 4.6, 8.5, "3 N at 1.82–1.89 Å, with 0 μB, for 2 in the crystal", 2.33], [0.9, -4.2, 16.0, "3 N at 1.87–1.92 Å, with 0 μB, for 2 in the crystal", 1.58], [1.8, 5.2, -7.8, "4 N at 1.93–2.02 Å, with 0 μB, for 2 in the crystal", 1.08], [-0.5, 0.0, 0.6, "4 N at 1.89–2.09 Å", 1.03], [-0.4, -0.3, 0.6, "3 N at 1.91–2.05 Å, with 0 μB, for 2 in the crystal", 0.6], [-9.1, 9.8, 0.1, "4 N at 1.96–2.00 Å", 0.06, "between the dislocations"]]}, "structures_in_r²SCAN": {"about": "Of the main states. Atoms are given in Å from the guest, with z along the line, and at the core y normal to {1-100}. The crystal's nearest neighbours are 1.95 Å apart. A Löwdin charge depends on its basis, and suits only a comparison of the two places.", "clean_core": {"period_ang": 5.18, "in_5.18_ang_of_line": {"rings_of_3_4_5_or_7_atoms": {"4": 2}, "atoms_without_their_four_usual_neighbours": {"Ga bonded to 3 N": 2, "N bonded to 3 Ga": 2}}, "shortest_and_longest_bonds_ang": {"Ga–N": [1.84, 2.31]}, "least_and_greatest_bond_angle_deg": [81, 143]}, "at_the_core": {"ang_from_the_core's_middle": 4.6, "side": "the extra half-plane's (compressed)", "clean_site's_Voronoi_volume_percent_over_the_crystal's": 8.5, "clean_site's_neighbours": {"N": 3}, "electron's_potential_energy_at_the_clean_site_over_the_far_atoms'_eV": -0.65, "nearest_atoms": "3 N at 1.89–1.91 Å", "ang_off_its_site": 0.1, "host_atoms_that_moved_over_0.3_bonds": 0, "Lowdin_charge_e": 1.11, "moment_added_to_the_cell_muB": 1.0, "guest's_Hirshfeld_moment_muB": 0.42, "charge_correction_eV": 0.05, "atoms": ["Cu 0.00 0.00 0.00", "N -1.72 0.69 -0.36", "N -0.35 -0.38 1.82", "N 1.32 0.74 -1.17", "Ga 1.29 0.56 2.10", "Ga -1.51 0.60 -2.28", "Ga 1.43 2.45 -0.34", "Ga -0.85 -2.37 1.39", "Ga 2.85 -0.29 -0.83", "Ga -1.66 2.49 0.21", "N 0.97 -2.77 0.66", "N 2.83 -0.23 1.11", "Ga -3.06 -0.26 0.74", "Ga 0.89 -2.79 -1.28", "N 1.36 2.42 1.61", "Ga -1.63 0.65 2.84", "N -2.63 -2.09 0.50", "N -0.20 -0.37 -3.37", "Ga 1.40 0.60 -3.05", "N -0.19 3.39 -0.71", "N -1.00 -2.75 -1.90"]}, "in_the_perfect_crystal": {"nearest_atoms": "4 N at 1.96–2.04 Å", "ang_off_its_site": 0.01, "host_atoms_that_moved_over_0.3_bonds": 0, "Lowdin_charge_e": 1.23, "moment_added_to_the_cell_muB": 1.0, "guest's_Hirshfeld_moment_muB": 0.62, "charge_correction_eV": 0.06, "atoms": ["Cu 0.00 0.00 0.00", "N 0.00 0.00 1.96", "N -1.67 -0.96 -0.66", "N 1.67 -0.96 -0.66", "N 0.00 1.93 -0.66", "Ga -1.58 -0.92 2.56", "Ga 1.59 -0.92 2.56", "Ga 0.00 1.83 2.56", "Ga 0.00 1.84 -2.58", "Ga 1.59 -0.92 -2.58", "Ga -1.59 -0.92 -2.58", "Ga 3.17 -0.01 -0.02", "Ga -3.17 -0.01 -0.02", "Ga 1.58 2.75 -0.02", "Ga -1.59 -2.75 -0.02", "Ga 1.59 -2.75 -0.02", "Ga -1.58 2.75 -0.02", "N 0.00 0.00 -3.24"]}}, "run_times": ["r²SCAN relaxation of the host alone in the dipole's cell, with a search for lower electronic states, in our DFT code (672 atoms): 1,044 s on 32 vCPUs (AMD EPYC).", "a search of a defect's sites and shapes, with the learned potential PET-MAD, 2 runs (672 atoms): 299 to 352 s each on 16 vCPUs (AMD EPYC).", "r²SCAN relaxation of the defect in the dipole's cell, with a search for lower electronic states, in our DFT code, 20 runs (672 atoms): 56 to 477 s each on one H100.", "relaxations with a learned potential, and not DFT, 10 runs (672 atoms): 6 to 16 s each on one shared H100.", "r²SCAN relaxation of the host after the guest has left, in the dipole's cell, with a search for lower electronic states, in our DFT code, 6 runs (672 atoms): 40 to 52 s each on one H100.", "HSE06 single point of the defect in the dipole's cell, with a search for lower electronic states, in our DFT code, 4 runs (672 atoms): 101 to 368 s each on one H100.", "HSE06 single point of the host alone in the dipole's cell, with a search for lower electronic states, in our DFT code (672 atoms): 86 s on one H100.", "r²SCAN relaxation of carriers that the clean core traps, in the dipole's cell, with a search for lower electronic states, in our DFT code, 10 runs (672 atoms): 954 to 6,471 s each on 32 vCPUs (AMD EPYC, Intel Xeon).", "r²SCAN relaxation of the host after the guest has left, in the dipole's cell, with a search for lower electronic states, in our DFT code (672 atoms): 1,127 s on 32 vCPUs (AMD EPYC).", "HSE06 single point of carriers that the clean core traps, in the dipole's cell, with a search for lower electronic states, in our DFT code, which lacked memory, which ended unfinished: 1,293 s on 60 vCPUs (Intel Xeon).", "HSE06 single point of carriers that the clean core traps, in the dipole's cell, with a search for lower electronic states, in our DFT code (672 atoms): 4,823 s on 32 vCPUs (Intel Xeon).", "dielectric-dependent r²SCAN hybrid single point of the defect in the dipole's cell, with a search for lower electronic states, in our DFT code (672 atoms): 150 s on one H100.", "dielectric-dependent r²SCAN hybrid single point of the host alone in the dipole's cell, with a search for lower electronic states, in our DFT code (672 atoms): 103 s on one H200.", "r²SCAN relaxation of the host alone in the perfect supercell, with a search for lower electronic states, in our DFT code (672 atoms): 531 s on 32 vCPUs (AMD EPYC).", "r²SCAN relaxation of the defect in the perfect supercell, with a search for lower electronic states, in our DFT code, 7 runs (672 atoms): 63 to 240 s each on one H100.", "HSE06 single point of the defect in the perfect supercell, with a search for lower electronic states, in our DFT code, 4 runs (672 atoms): 101 to 306 s each on one H100.", "HSE06 single point of the host alone in the perfect supercell, with a search for lower electronic states, in our DFT code (672 atoms): 81 s on one H100.", "dielectric-dependent r²SCAN hybrid single point of the defect in the perfect supercell, with a search for lower electronic states, in our DFT code (672 atoms): 299 s on one H100.", "dielectric-dependent r²SCAN hybrid single point of the host alone in the perfect supercell, with a search for lower electronic states, in our DFT code (672 atoms): 99 s on one H200."]}